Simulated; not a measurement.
{"material": "HfO2, as a (011) film at 0% biaxial strain", "series": ["HfO2, in a cell of 32 formula units, as a film at 0% strain: the film's plane changes", "Fluorite oxides, in a cell of 32 formula units, as a (011) film at 0% strain: the host changes", "HfO2, in a cell of 32 formula units, as a (011) film: the strain changes"], "method": "Plane-wave PAW DFT in our DFT code, with static nuclei, in a neutral periodic cell of 32 formula units, Hf32O64. Structures were searched with the learned potential PET-MAD, which also proposed the steps, and relaxed on r²SCAN+rVV10's forces at the k-point (¼, ¼, ¼). Values in r²SCAN, PBEsol and LDA are each relaxed again in that functional, on its own lattice, and HSE06's are single points on the r²SCAN+rVV10 structures. Energies, gaps and charges are taken on four k-points that include Γ, after a search for lower electronic states, which also tries spin in the main method, and in the others if the gap is narrow. A gap is between the last filled and the first empty level there, a defect's included. The smooth cutoff is centred at 570 eV, or 510 eV in HSE06. The film is a bulk cell with no surfaces, whose plane is held at this strain from the same composition's stress-free polar phase (positive is tensile). It can stretch and shear out of that plane. The polar phase's long axis is a, its polar and spacer layers alternate along b, and its polar axis is c. Space groups are those of the pure oxides. The starting state was tested for a plateau by relaxing its atoms further, towards 0.001 eV/Å, and then its cell if they moved, and any fall of over 0.5 meV per formula unit was kept. The reversed states and any minimum on a route weren't tested so. Coordinations are Hoppe's effective ones, with their weighted bond lengths. Uniform reversal is a climbing elastic band on which the rows of anions along c are held in step, as is the ions' net shift along a and b. The atoms are otherwise free. A barrier is its top over the starting state. That top wasn't tested for a second unstable direction, so a lower way may lie beside it. The polarisation is half the charge that a reversal moves along c, by Berry phases. Those phases, and the images' and the reversed state's energies, are at (¼, ¼, ¼). The steepest slope is the field along c at which the band's own path would run downhill throughout. Nothing is relaxed in a field, so it only estimates the intrinsic coercive field. Real films switch by nuclei and moving walls, at lower fields. The free path holds no atoms, and its barrier depends on the cell's size. It was searched with PET-MAD, on which its way between the saddles rests. The other methods have only the saddle that is highest in the main one.", "known_errors": ["The checks against measurements give mean differences, for r²SCAN+rVV10 unless another method is named. Our marks were set beforehand. A value's is in brackets, and changes between compositions or stresses have to be within 50% of their size, with 80% going the right way.", "The polarisation by the tetragonal route, against spontaneous ones inferred from Y-doped HfO2 films: 12% off on 3 values (mark 20%). This met our marks.", "That polarisation, against √3 times the remanent one of (111) HfO2 films with Ce, Y or Zr: 2.1 times as large on 5 values (mark 20%); the changes are 46% off; 2 of 2 go the right way. This missed our marks. A remanent value counts only the part of a film that is polar and switches.", "The steepest slope of a uniform reversal's energy against its polarisation, on the route where it's least, against the coercive fields along c of (111) HfO2 films with Ce, Y or Zr: 7.7 times as large on 5 values (mark 50%). This missed our marks. Films switch by nuclei and moving walls.", "Barriers have no measured values. Other dopants weren't checked, nor the effects of vacancies or strain.", "VASP's r²SCAN+rVV10 differs by 4% on 22 barriers (of 74 meV per formula unit on average).", "In undoped crystals, on 24 barriers (of 106 meV per formula unit on average), the differences from the RPA are 5% for r²SCAN+rVV10, 7% for r²SCAN, 5% for PBEsol, 9% for LDA and 12% for HSE06.", "The free path is searched twice, the second time harder, and the lower sound one is kept. ", "Our DFT code warns that the Berry phases' mesh is coarse, but 2×2×4 k-points changed 15 polarisations by 0.3% at most.", "Another quasi-random arrangement of the dopants changed 48 uniform barriers by 11% on average, and 37 meV per formula unit at most."], "starting_state": {"r²SCAN+rVV10": {"a_b_c_A": [5.231, 5.018, 5.044], "volume_per_cation_site_A3": 33.1, "by_element": {"Hf": {"coordination": 6.8, "bond_A": 2.132, "bader_charge_e": 2.73}, "O": {"coordination": 3.4, "bond_A": 2.131, "bader_charge_e": -1.37}}, "mean_anion_shifts_from_fluorite_A": {"tetragonal_along_a": 0.351, "polar_along_c": 0.286, "antipolar_along_c": 0.285}, "mean_stress_in_the_plane_GPa": 0.0}, "gap_eV": {"r²SCAN+rVV10": 4.98, "HSE06": 6.14}}, "uniform_reversal": {"by the tetragonal structure": {"motion": "The threefold oxygens go back through their fluorite sites, and the same layers end polar.", "barrier_meV_per_formula_unit": {"r²SCAN+rVV10": 87.6, "r²SCAN": 86.0, "PBEsol": 82.1, "LDA": 82.4, "HSE06": 81.6}, "polarisation_uC_per_cm2": {"r²SCAN+rVV10": 53.9, "r²SCAN": 52.1, "PBEsol": 54.4, "LDA": 56.8}, "steepest_slope_as_a_field_there_and_back_MV_per_cm": {"r²SCAN+rVV10": [19.1, 19.1], "r²SCAN": [18.7, 18.7], "PBEsol": [17.9], "LDA": [19.8, 19.0]}, "reversed_state's_energy_meV_per_formula_unit": {"r²SCAN+rVV10": 0.0, "r²SCAN": 0.0, "PBEsol": 0.0, "LDA": 0.0}, "r²SCAN+rVV10": {"tetragonal_minimum": "yes", "polarisation_normal_to_the_film_uC_per_cm2": 38.0, "anions'_mean_travel_against_the_cations_A": 0.572, "effective_charge_of_an_anion_over_that_travel_e": -1.95, "images": {"charge_switched_uC_per_cm2": [0.0, 6.9, 13.8, 21.3, 29.8, 37.7, 54.5, 69.7, 78.4, 86.8, 94.2, 101.0, 107.9], "energy_meV_per_formula_unit": [0.0, 10.4, 35.0, 62.9, 82.5, 87.6, 85.0, 87.5, 82.3, 62.6, 34.9, 10.4, 0.0], "largest_force_left_eV_per_A": 0.03}}, "top": {"r²SCAN+rVV10": {"a_b_c_A": [5.231, 5.041, 5.044], "angles_deg": [89.7, 90.0, 90.0], "volume_per_cation_site_A3": 33.25, "by_element": {"Hf": {"coordination": 6.3, "bond_A": 2.126, "bader_charge_e": 2.74}, "O": {"coordination": 3.2, "bond_A": 2.126, "bader_charge_e": -1.37}}, "mean_anion_shifts_from_fluorite_A": {"tetragonal_along_a": 0.294, "polar_along_c": 0.079, "antipolar_along_c": 0.047}, "mean_stress_in_the_plane_GPa": 0.7}, "gap_eV": {"r²SCAN+rVV10": 5.29, "HSE06": 6.44}}}, "with the layers changing roles": {"motion": "The spacer layers turn polar as the polar ones turn into spacers. Halfway is the Pbcn structure, or the tetragonal one where the antipolar shift vanishes.", "barrier_meV_per_formula_unit": {"r²SCAN+rVV10": 87.6, "r²SCAN": 86.0, "PBEsol": 82.1, "LDA": 82.4, "HSE06": 81.4}, "polarisation_uC_per_cm2": {"r²SCAN+rVV10": 53.9, "r²SCAN": 52.1, "PBEsol": 54.4, "LDA": 56.8}, "steepest_slope_as_a_field_there_and_back_MV_per_cm": {"r²SCAN+rVV10": [19.3, 19.4], "r²SCAN": [18.8, 19.0], "PBEsol": [18.6, 18.5], "LDA": [19.0, 19.0]}, "reversed_state's_energy_meV_per_formula_unit": {"r²SCAN+rVV10": 0.0, "r²SCAN": 0.0, "PBEsol": 0.0, "LDA": 0.0}, "antipolar_shift_near_halfway_A": {"r²SCAN+rVV10": 0.0, "r²SCAN": 0.0, "PBEsol": 0.0, "LDA": 0.0}, "r²SCAN+rVV10": {"polarisation_normal_to_the_film_uC_per_cm2": 38.0, "anions'_mean_travel_against_the_cations_A": 0.572, "effective_charge_of_an_anion_over_that_travel_e": -1.95, "images": {"charge_switched_uC_per_cm2": [0.0, 7.6, 14.3, 21.5, 30.1, 37.6, 54.3, 70.1, 77.9, 86.6, 93.4, 100.1, 107.9], "energy_meV_per_formula_unit": [0.0, 12.4, 37.2, 64.2, 83.4, 87.6, 85.0, 87.6, 83.5, 64.1, 38.3, 13.1, 0.0], "largest_force_left_eV_per_A": 0.03}}, "top": {"r²SCAN+rVV10": {"a_b_c_A": [5.231, 5.042, 5.045], "angles_deg": [89.7, 90.0, 90.0], "volume_per_cation_site_A3": 33.26, "by_element": {"Hf": {"coordination": 6.3, "bond_A": 2.126, "bader_charge_e": 2.74}, "O": {"coordination": 3.2, "bond_A": 2.126, "bader_charge_e": -1.37}}, "mean_anion_shifts_from_fluorite_A": {"tetragonal_along_a": 0.294, "polar_along_c": 0.079, "antipolar_along_c": 0.046}, "mean_stress_in_the_plane_GPa": 0.8}, "gap_eV": {"r²SCAN+rVV10": 5.29, "HSE06": 6.43}}}, "across the cation planes": {"motion": "The threefold oxygens go on through a plane of cations, by the Pbcm structure. That moves charge the opposite way to the other two routes.", "barrier_meV_per_formula_unit": {"r²SCAN+rVV10": 170.5, "r²SCAN": 183.8, "PBEsol": 173.0, "LDA": 170.4, "HSE06": 201.8}, "polarisation_uC_per_cm2": {"r²SCAN+rVV10": 68.1, "r²SCAN": 69.3, "PBEsol": 67.7, "LDA": 67.4}, "steepest_slope_as_a_field_there_and_back_MV_per_cm": {"r²SCAN+rVV10": [17.7], "r²SCAN": [18.5, 18.5], "PBEsol": [18.2, 18.2], "LDA": [18.7, 18.7]}, "reversed_state's_energy_meV_per_formula_unit": {"r²SCAN+rVV10": 0.0, "r²SCAN": 0.0, "PBEsol": 0.0, "LDA": 0.0}, "r²SCAN+rVV10": {"polarisation_normal_to_the_film_uC_per_cm2": 48.1, "anions'_mean_travel_against_the_cations_A": 0.689, "effective_charge_of_an_anion_over_that_travel_e": -2.04, "images": {"charge_switched_uC_per_cm2": [0.0, 7.9, 18.9, 33.4, 50.2, 68.1, 86.1, 102.8, 117.4, 128.4, 136.3], "energy_meV_per_formula_unit": [0.0, 10.7, 45.3, 98.6, 149.2, 170.2, 149.0, 98.2, 44.9, 10.5, 0.0], "largest_force_left_eV_per_A": 0.02}}, "top": {"r²SCAN+rVV10": {"a_b_c_A": [5.231, 4.997, 4.942], "angles_deg": [91.4, 90.0, 90.0], "volume_per_cation_site_A3": 32.28, "by_element": {"Hf": {"coordination": 6.1, "bond_A": 2.111, "bader_charge_e": 2.72}, "O": {"coordination": 3.1, "bond_A": 2.097, "bader_charge_e": -1.36}}, "mean_anion_shifts_from_fluorite_A": {"tetragonal_along_a": 0.368, "polar_along_c": 0.618, "antipolar_along_c": 0.618}, "mean_stress_in_the_plane_GPa": -0.4}, "gap_eV": {"r²SCAN+rVV10": 4.95, "HSE06": 5.93}}}}, "easiest_uniform_route": {"r²SCAN+rVV10": "by the tetragonal structure or with the layers changing roles (within 2 meV)", "r²SCAN": "by the tetragonal structure or with the layers changing roles (within 2 meV)", "PBEsol": "by the tetragonal structure or with the layers changing roles (within 2 meV)", "LDA": "by the tetragonal structure or with the layers changing roles (within 2 meV)", "HSE06": "with the layers changing roles or by the tetragonal structure (within 2 meV)"}, "lowest_free_path_found": {"search": "PET-MAD relaxed 14 paths, towards 3 reversed states. The one that was kept, by its r²SCAN+rVV10 top, began as the route across the cation planes, taken by single rows of oxygen. It has 8 high summits in PET-MAD, of which r²SCAN+rVV10 refined 2.", "barrier_meV_per_formula_unit": {"r²SCAN+rVV10": 56.4, "r²SCAN": 56.5, "PBEsol": 52.3, "LDA": 55.5, "HSE06": 53.5}, "PET-MAD": {"deepest_well_on_the_way_under_both_polar_states_meV_per_formula_unit": 15}, "r²SCAN+rVV10": {"barrier_eV_per_cell": 1.8, "barrier_over_the_lowest_uniform_one": 0.64, "rows_of_oxygen_at_the_top": {"under a fifth of the way": 0, "on their way": 4, "over four fifths of the way": 4}}, "top": {"r²SCAN+rVV10": {"a_b_c_A": [5.231, 5.034, 5.103], "angles_deg": [89.2, 90.0, 90.0], "volume_per_cation_site_A3": 33.59, "by_element": {"Hf": {"coordination": 6.7, "bond_A": 2.135, "bader_charge_e": 2.73}, "O": {"coordination": 3.4, "bond_A": 2.132, "bader_charge_e": -1.36}}, "mean_anion_shifts_from_fluorite_A": {"tetragonal_along_a": 0.294, "polar_along_c": 0.854, "antipolar_along_c": 0.855}, "mean_stress_in_the_plane_GPa": 4.9}, "gap_eV": {"r²SCAN+rVV10": 5.01, "HSE06": 6.15}}}, "changes": {"from": "HfO2, stress-free", "the barrier to uniform reversal by the tetragonal structure, in meV per formula unit": {"r²SCAN+rVV10": 2.0, "r²SCAN": 1.4, "PBEsol": 2.3, "LDA": 3.5, "HSE06": 1.4, "methods_agree_on_the_sign": "too close to tell"}, "the barrier to uniform reversal with the layers changing roles, in meV per formula unit": "Not compared, as the two cases' bands pass by different structures halfway.", "the barrier to uniform reversal across the cation planes, in meV per formula unit": {"r²SCAN+rVV10": 2.8, "r²SCAN": 1.8, "PBEsol": 2.5, "LDA": 4.2, "HSE06": 1.7, "methods_agree_on_the_sign": "too close to tell"}, "the barrier on the lowest free path found, in meV per formula unit": {"r²SCAN+rVV10": -4.5, "r²SCAN": -8.9, "PBEsol": -7.7, "LDA": -4.2, "methods_agree_on_the_sign": "yes"}, "the polarisation that reverses by the tetragonal structure, in μC/cm²": {"r²SCAN+rVV10": 0.0, "r²SCAN": -0.1, "PBEsol": 0.0, "LDA": -0.1, "methods_agree_on_the_sign": "too close to tell"}, "the polarisation that reverses across the cation planes, in μC/cm²": {"r²SCAN+rVV10": -0.1, "r²SCAN": 0.0, "PBEsol": 0.0, "LDA": 0.0, "methods_agree_on_the_sign": "too close to tell"}}, "r²SCAN+rVV10_structure_at_the_top_by_the_tetragonal_structure": {"cell_A": [[10.462, 0.0, 0.0], [-0.001, 10.082, 0.002], [-0.001, 0.045, 10.088]], "fractional_positions": {"Hf": "0.0034 0.0014 0.0137; 0.0034 0.0014 0.5137; 0.9962 0.2489 0.2637; 0.9962 0.2489 0.7637; 0.0034 0.5014 0.0137; 0.0034 0.5014 0.5137; 0.9962 0.7489 0.2637; 0.9962 0.7489 0.7637; 0.2466 0.0014 0.2637; 0.2466 0.0014 0.7637; 0.2538 0.2489 0.0138; 0.2538 0.2489 0.5138; 0.2466 0.5014 0.2637; 0.2466 0.5014 0.7637; 0.2538 0.7489 0.0138; 0.2538 0.7489 0.5138; 0.5034 0.0014 0.0137; 0.5034 0.0014 0.5137; 0.4962 0.2490 0.2638; 0.4962 0.2490 0.7638; 0.5034 0.5014 0.0137; 0.5034 0.5014 0.5137; 0.4962 0.7490 0.2638; 0.4962 0.7490 0.7638; 0.7466 0.0013 0.2636; 0.7466 0.0013 0.7636; 0.7538 0.2489 0.0137; 0.7538 0.2489 0.5137; 0.7466 0.5013 0.2637; 0.7466 0.5013 0.7637; 0.7538 0.7489 0.0137; 0.7538 0.7489 0.5137", "O": "0.1500 0.1303 0.1417; 0.0999 0.1303 0.3917; 0.1500 0.1303 0.6417; 0.0999 0.1303 0.8917; 0.0940 0.3830 0.1510; 0.1560 0.3831 0.4011; 0.0940 0.3830 0.6510; 0.1560 0.3831 0.9011; 0.1500 0.6303 0.1417; 0.0999 0.6304 0.3917; 0.1500 0.6303 0.6417; 0.0999 0.6304 0.8917; 0.0940 0.8830 0.1510; 0.1560 0.8831 0.4011; 0.0940 0.8829 0.6510; 0.1560 0.8831 0.9011; 0.4003 0.1196 0.1421; 0.3497 0.1196 0.3921; 0.4003 0.1196 0.6421; 0.3497 0.1196 0.8921; 0.3438 0.3669 0.1514; 0.4062 0.3669 0.4014; 0.3438 0.3669 0.6514; 0.4062 0.3669 0.9014; 0.4003 0.6196 0.1421; 0.3497 0.6196 0.3922; 0.4003 0.6196 0.6421; 0.3497 0.6196 0.8922; 0.3438 0.8669 0.1515; 0.4062 0.8669 0.4015; 0.3438 0.8669 0.6515; 0.4062 0.8669 0.9015; 0.6501 0.1303 0.1417; 0.5999 0.1303 0.3917; 0.6501 0.1303 0.6417; 0.5999 0.1303 0.8917; 0.5940 0.3830 0.1510; 0.6559 0.3830 0.4010; 0.5940 0.3830 0.6510; 0.6559 0.3830 0.9010; 0.6501 0.6303 0.1417; 0.5999 0.6303 0.3917; 0.6501 0.6303 0.6417; 0.5999 0.6303 0.8917; 0.5940 0.8830 0.1510; 0.6559 0.8830 0.4010; 0.5940 0.8830 0.6510; 0.6559 0.8830 0.9010; 0.9003 0.1196 0.1420; 0.8497 0.1196 0.3920; 0.9003 0.1196 0.6420; 0.8497 0.1196 0.8920; 0.8438 0.3669 0.1513; 0.9062 0.3669 0.4013; 0.8438 0.3669 0.6513; 0.9062 0.3669 0.9013; 0.9003 0.6196 0.1420; 0.8497 0.6196 0.3920; 0.9003 0.6196 0.6420; 0.8497 0.6196 0.8920; 0.8438 0.8670 0.1513; 0.9062 0.8669 0.4013; 0.8438 0.8670 0.6513; 0.9062 0.8669 0.9013"}}, "run_times": ["tighter r²SCAN+rVV10 relaxations of the phases in our DFT code, 6 runs (96 atoms): 50 to 67 s each on 8 vCPUs (AMD EPYC, Intel Xeon).", "one route's r²SCAN+rVV10 relaxations and elastic bands in our DFT code, with starts and steps from PET-MAD, 3 runs (96 atoms): 592 to 805 s each on 8 vCPUs (AMD EPYC).", "a search for paths with PET-MAD, and its r²SCAN+rVV10 saddles in our DFT code, 2 runs (96 atoms): 1,656 to 2,121 s each on 16 vCPUs (AMD EPYC, Intel Xeon).", "r²SCAN+rVV10 single points in our DFT code, with a search for lower electronic states and Bader charges (96 atoms): 1,471 s on 8 vCPUs (AMD EPYC).", "the phases, bands and saddle relaxed again in r²SCAN, in our DFT code, with steps from PET-MAD (96 atoms): 5,240 s on 8 vCPUs (Intel Xeon).", "tighter r²SCAN relaxations of the phases in our DFT code (96 atoms): 389 s on 8 vCPUs (AMD EPYC).", "r²SCAN single points in our DFT code, with a search for lower electronic states (96 atoms): 2,583 s on 8 vCPUs (Intel Xeon).", "the phases, bands and saddle relaxed again in PBEsol, in our DFT code, with steps from PET-MAD (96 atoms): 4,537 s on 8 vCPUs (Intel Xeon).", "tighter PBEsol relaxations of the phases in our DFT code (96 atoms): 587 s on 8 vCPUs (Intel Xeon).", "PBEsol single points in our DFT code, with a search for lower electronic states (96 atoms): 591 s on 8 vCPUs (Intel Xeon).", "the phases, bands and saddle relaxed again in LDA, in our DFT code, with steps from PET-MAD (96 atoms): 1,417 s on 8 vCPUs (AMD EPYC).", "tighter LDA relaxations of the phases in our DFT code (96 atoms): 778 s on 8 vCPUs (Intel Xeon).", "LDA single points in our DFT code, with a search for lower electronic states (96 atoms): 327 s on 8 vCPUs (Intel Xeon).", "HSE06 single points in our DFT code, with a search for lower electronic states (96 atoms): 5,065 s on 16 vCPUs (Intel Xeon).", "r²SCAN+rVV10 single points in our DFT code, with a search for lower electronic states and Berry phases (96 atoms): 6,671 s on 8 vCPUs (Intel Xeon).", "r²SCAN single points in our DFT code, with a search for lower electronic states and Berry phases (96 atoms): 2,508 s on 8 vCPUs (Intel Xeon).", "PBEsol single points in our DFT code, with a search for lower electronic states and Berry phases (96 atoms): 1,444 s on 8 vCPUs (Intel Xeon).", "LDA single points in our DFT code, with a search for lower electronic states and Berry phases (96 atoms): 664 s on 8 vCPUs (AMD EPYC)."]}